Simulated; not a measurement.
{"formula": "Th4AmO10", "space_group": "I4/mmm", "property": "electric field gradients and quadrupole couplings", "method": {"name": "r²SCAN", "program": "dft", "known_error": "In our tests on 74 crystals, none a known magnet or with a U, 83 quadrupole couplings lay typically 10% from the measured ones, but small ones can be far off, and in four salts with nearly degenerate d orbitals Fe's Mössbauer splittings were mostly 1.6 to 3 times too large."}, "notes": ["The gradients are for atoms at rest. Vzz is the tensor's principal value of largest size. A coupling is the size of eQVzz/h, for the isotope's tabulated quadrupole moment Q (Stone, IAEA, INDC(NDS)-0833, 2021). A site's number counts its element's sites in the structure's order.", "Spin–orbit coupling is left out, which can move the gradients at and beside Th and Am. In our tests it moved some heavy elements' by next to nothing, and Bi's in Bi₂Se₃ by over half.", "We haven't compared a gradient at Th1 and Th2 with measurement, so the known error doesn't cover it.", "The gradients are those of the magnetic state, whose order, uneven filling of the orbitals or slight distortion can give a site a gradient or an asymmetry that the structure's symmetry forbids. Where it makes a site's atoms differ, the largest is given. An NQR line leaves out the hyperfine field of that order, which would split it.", "The remaining notes are on the crystal's structure and ground state.", "Nearly all the compounds of Am from which the hull is built are copies of like elements' compounds, so a missing competing phase is likelier than usual.", "A partly filled 5f shell has several states in r²SCAN, and a calculation can end in one that is up to 0.1 eV per atom above the lowest, with another gap and another ranking of the magnetic orders. In our tests against measurement, r²SCAN bound trivalent americium too weakly, by about 0.8 eV for each Am atom, and tetravalent by 0.4. So it can make americium divalent where it really isn't.", "r²SCAN can give a metal moments that are too large, or that the real one lacks, and can choose the wrong order."], "caution": "Some of these results are doubtful; see the notes after them.", "structure": {"cell": {"a": 3.929, "c": 27.869}, "sites": [["Th", "4e", 0, 0, 0.1995], ["Th", "4e", 0, 0, 0.4016], ["Am", "2a", 0, 0, 0], ["O", "4d", 0, 0.5, 0.25], ["O", "8g", 0, 0.5, 0.0482], ["O", "8g", 0, 0.5, 0.149]], "relaxed_in": "r²SCAN", "starting_structure": "a guess, made by putting other elements into another crystal's structure, with its cell estimated from like compounds, by learned potentials and a fit to DFT's volumes"}, "values": {"sites": {"Th1": {"Vzz_1e21_V_per_m2": -3.44, "asymmetry": 0.0, "isotope": "229Th", "quadrupole_coupling_size_MHz": 259, "highest_NQR_line_MHz": 77.7}, "Th2": {"Vzz_1e21_V_per_m2": -5.21, "asymmetry": 0.0, "isotope": "229Th", "quadrupole_coupling_size_MHz": 392, "highest_NQR_line_MHz": 117}, "Am": {"Vzz_1e21_V_per_m2": null}, "O1": {"Vzz_1e21_V_per_m2": 0.25, "asymmetry": 0.0, "Vzz_axis": "along c", "isotope": "17O", "quadrupole_coupling_size_MHz": 0.153, "highest_NQR_line_MHz": 0.046}, "O2": {"Vzz_1e21_V_per_m2": 3.52, "asymmetry": 0.32, "Vzz_axis": "at right angles to c", "isotope": "17O", "quadrupole_coupling_size_MHz": 2.18, "highest_NQR_line_MHz": 0.641}, "O3": {"Vzz_1e21_V_per_m2": 0.24, "asymmetry": 0.17, "Vzz_axis": "along c", "isotope": "17O", "quadrupole_coupling_size_MHz": 0.147, "highest_NQR_line_MHz": 0.044}}}, "ground_state": {"method": "r²SCAN", "program": "dft", "energy_above_hull_meV_per_atom": 21, "magnetic_order": "ferromagnetic", "kind_of_order_is_decided_in_this_method": false}, "notes_on_the_results": {"notes": ["In 10²¹ V/m², Vzz comes out as +0.07 (asymmetry 0.00) at Am. That isn't given as a value, since the f shell may be partly filled, and this calculation can't be relied on for which of its orbitals are filled.", "By Löwdin's projections, O1's p orbital along the axis of Vzz holds 1.63 electrons, and the two across it 1.63 each on average; O2's p orbital along the axis of Vzz holds 1.57 electrons, and the two across it 1.64 each on average; O3's p orbital along the axis of Vzz holds 1.63 electrons, and the two across it 1.63 each on average. These counts move charge from anions to cations, so they compare only between sites with like neighbours, and to about 0.03 electron. In our tests an imbalance of under 0.2 electron followed the gradient poorly.", "At Th1 and Th2, a coarser mesh of k-points may change the gradient by up to a quarter, or by 0.04 × 10²¹ V/m² where it is small.", "The remaining notes are on the crystal's structure and ground state.", "The ground state's moments on americium are the spins alone, without the orbital moments that spin–orbit coupling brings. The real moments on americium, and their order, may be quite different, or they may vanish.", "The magnetic order is undecided, since the lowest states are too close to rank with confidence.", "The ground state's Fermi level lies about 0.5 eV below a gap of about 0.4 eV, with 1 hole between them for every 15 atoms. r²SCAN puts the filled 5f levels of americium too high and the empty ones too low, which can close a gap, and then makes its magnetic order unreliable. Such salts are usually insulators, so the real crystal may well have a gap.", "Spin–orbit coupling takes the ground state's density of states at the Fermi level from 0.11 to 0.14 per eV per atom."]}, "run_times": {"this_property": ["r²SCAN single point with electric field gradients, 2 runs (15 atoms, spin-polarised): 47 s (400 k-points) and 78 s (1,024 k-points) on 16 vCPUs (Intel Xeon).", "r²SCAN single point (15 atoms, 648 k-points, spin-polarised): 61 s on 16 vCPUs (Intel Xeon).", "Together these used 50 vCPU-minutes."]}}